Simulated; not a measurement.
{"material": "amorphous SiO₂/largely crystalline HfO₂ with an oxide layer of 75% Ta and 25% Ga", "family": "dipole layers between amorphous silica and largely crystalline hafnia", "design": {"dopant": "Ga", "codopant": "Ta", "share": 75}, "added_cations_1e14_per_cm2": {"Ga": 1.81, "Ta": 5.44}, "method": "Learned potentials made this structure. NEP89 quenched the two films, and PET-MAD relaxed them, and then, with every mass set to 25 u, melted the middle of the stack at 5000 K, held it at 3200 K for 4.5 ps, cooled it to 1400 K in 9 ps and then to 100 K, and relaxed it. r²SCAN at 500 eV (PAW, Γ point, dipole correction) then relaxed it for up to 12 steps, towards 0.12 eV/Å. Atoms tagged 0 stayed where the potentials put them, and those tagged 2 moved as one body. The undoped stacks' and crystalline oxides' values were calculated beforehand in the DFT code, with the same PAW files. A threshold shift is the vacuum step of a blank, which is the same stack with a layer of HfO₂, less this stack's.", "check_against_measurements": "This method missed its check: for six elements, differences between mean shifts were 0.32 V off, where 0.25 was allowed and predicting no change gives 0.44. That supports a large change's direction, and not its size. The other quantities are unchecked. No measured shift was compared for Ga.", "limits": "There is no silicon channel, gate metal or fixed charge, and the layer was put at the interface by hand. The potentials have no explicit long-range electrostatics. PET-MAD's energies favour large dipoles more than r²SCAN's do, so it probably exaggerates differences between layers. The slab's free faces can set its gap. The melt's height is fixed by an assumed volume for each oxide, which the added thickness mostly repeats.", "note": "This is one small glass. Its step scatters from glass to glass by 0.6 to 1.2 V, depending on the layer, so only the mean of many is a prediction. A state's shares are as the DFT code divides it among the atoms, and another division would give other shares.", "zero_of_the_shifts": "The blank only adds HfO₂ to HfO₂, which should shift nothing, yet its vacuum step lies 0.26 ± 0.05 V from that of the stack with no layer, for an unknown cause. So the zero of these shifts is unsure by about that much, and those from the blank were mostly more negative than the measured ones. This layer's mean shift is negative from the blank and positive from the stack with no layer, so the calculation doesn't show which way it moves a threshold.", "threshold_shift_of_all_cells_V": {"mean": -0.124, "standard_error": 0.075, "cells": 127, "mean_from_the_stack_with_no_layer": 0.145}, "r2SCAN": {"vacuum_step_hafnia_less_silica_eV": -1.281, "slab_gap_eV": 3.989, "highest_filled_state_shares": {"O": 0.94, "Si": 0.0, "Hf": 0.06, "Ta": 0.0, "Ga": 0.0}, "lowest_empty_state_shares": {"O": 0.4, "Si": 0.01, "Hf": 0.25, "Ta": 0.34, "Ga": 0.0}, "threshold_shift_V": 0.734, "largest_force_left_eV_per_angstrom": 0.132, "dopants": {"Ga": {"effective_coordination_number": 4.88, "oxygen_bond_angstrom": 1.903, "share_of_its_oxygens_on_Si": 0.25, "share_of_its_oxygens_on_Hf": 0.62}, "Ta": {"effective_coordination_number": 4.77, "oxygen_bond_angstrom": 1.919, "share_of_its_oxygens_on_Si": 0.4, "share_of_its_oxygens_on_Hf": 0.44}}, "Si_O_Si_bridges": 42, "oxygens_on_one_Si": 12, "O_O_bonds": 0}, "structure_from_the_learned_potentials": {"cell_angstrom": [10.5, 10.5, 29.0], "elements": "O O Si Si O O O O O Si O O O Si Si Si O O Si O Si O O Si O Si O Si O O O O O O O Si Si O Si O Si Si Si O O O Si Si O Si O O O O Si O O Si O O O O O O Si O O O O O Si O Hf O O O O Hf Hf Hf O O O O O Hf O Hf O Hf O O O O Hf Hf O O Hf O O O Hf Hf Hf O O O O Hf O O Hf O O Hf Hf O O O O O O O O Hf O Hf O O O O Hf O O O Hf Hf O Hf O O Hf O O O O O O O O O Ta O O Ta O O O Ta Ta Ga Ta O O Ga O O Ta O", "tags": "01011100010100111110101100111011011000000010000101000001101110110101001122121222111121212111222212121112122211222112112212211112111212212221121211111111111111111111111111", "positions_angstrom": [[4.548, 9.423, 6.049], [9.853, 3.52, 9.101], [1.286, 8.733, 8.658], [0.645, 2.6, 9.478], [3.505, 1.929, 13.5], [3.94, 2.201, 10.861], [8.358, 1.677, 8.22], [8.595, 7.397, 7.513], [8.01, 4.345, 7.325], [4.62, 5.49, 9.799], [7.079, 8.586, 5.56], [0.483, 1.611, 10.714], [4.397, 6.359, 8.436], [4.321, 5.8, 6.94], [4.553, 7.999, 14.28], [4.464, 2.573, 12.358], [8.808, 8.675, 9.825], [0.778, 5.85, 10.98], [9.778, 6.09, 11.45], [0.946, 1.65, 8.202], [9.336, 7.348, 8.97], [2.76, 8.645, 7.971], [5.94, 1.434, 9.446], [6.799, 2.232, 13.95], [8.089, 6.135, 5.334], [7.242, 4.876, 5.98], [3.907, 7.539, 15.65], [4.638, 2.425, 9.404], [3.797, 9.283, 13.68], [6.336, 0.711, 5.078], [4.555, 6.817, 13.173], [3.26, 5.557, 10.66], [6.229, 2.314, 7.117], [3.41, 0.748, 15.677], [5.777, 5.099, 17.85], [0.662, 1.818, 6.591], [0.393, 9.435, 5.984], [3.767, 2.085, 8.052], [6.037, 2.273, 5.519], [2.039, 2.406, 6.015], [8.977, 3.139, 7.789], [6.831, 1.205, 8.118], [0.805, 0.106, 11.17], [0.237, 0.528, 5.685], [6.647, 10.227, 7.497], [4.456, 2.57, 5.379], [3.451, 2.866, 6.634], [8.982, 8.878, 11.429], [1.895, 8.942, 5.542], [1.928, 4.768, 11.06], [9.952, 2.892, 6.506], [6.951, 3.549, 5.008], [3.434, 4.455, 6.916], [9.718, 8.455, 5.39], [8.378, 7.651, 5.926], [5.052, 3.992, 9.344], [1.796, 3.645, 9.899], [3.227, 8.516, 6.397], [9.865, 10.162, 11.754], [1.814, 4.212, 12.592], [1.873, 0.048, 12.342], [3.613, 6.975, 6.07], [6.793, 5.59, 13.289], [5.702, 6.002, 10.902], [6.135, 9.835, 5.999], [8.944, 6.134, 10.016], [0.512, 7.299, 8.835], [9.692, 7.587, 12.06], [0.296, 9.447, 7.597], [5.799, 5.492, 6.374], [5.402, 5.636, 12.476], [1.324, 9.597, 10.009], [1.429, 0.112, 22.462], [5.263, 8.867, 21.983], [2.683, 6.124, 17.634], [0.06, 0.116, 23.935], [7.005, 6.703, 20.32], [9.266, 1.862, 23.563], [1.428, 7.112, 22.461], [9.266, 8.861, 23.565], [9.685, 1.91, 16.717], [6.391, 3.629, 20.383], [9.902, 9.553, 17.844], [9.592, 1.22, 19.464], [5.309, 7.115, 23.941], [5.351, 5.791, 19.549], [8.12, 0.112, 23.991], [1.994, 5.182, 19.224], [2.54, 1.862, 22.179], [8.797, 5.846, 20.038], [1.587, 9.253, 15.354], [2.527, 3.767, 15.36], [0.061, 7.115, 23.936], [8.12, 3.613, 23.99], [4.013, 8.861, 23.566], [6.677, 7.113, 22.467], [5.747, 2.865, 15.07], [0.013, 5.368, 21.978], [8.942, 7.737, 17.005], [7.788, 1.863, 22.179], [1.8, 6.93, 20.267], [1.183, 10.178, 20.224], [4.518, 2.515, 20.136], [1.428, 3.613, 22.462], [2.747, 8.746, 19.764], [8.12, 7.112, 23.992], [5.309, 0.114, 23.94], [7.789, 5.364, 22.178], [7.524, 2.7, 17.743], [3.667, 0.644, 17.733], [7.791, 8.862, 22.179], [5.309, 3.614, 23.942], [4.012, 5.362, 23.568], [7.372, 8.401, 18.03], [8.837, 5.864, 18.001], [4.013, 1.861, 23.568], [5.967, 9.362, 19.036], [0.734, 3.904, 18.01], [0.014, 8.867, 21.979], [5.262, 5.367, 21.984], [3.797, 4.465, 19.762], [0.06, 3.614, 23.934], [2.868, 3.613, 23.99], [4.45, 2.56, 17.205], [0.761, 1.011, 14.684], [7.723, 2.081, 19.61], [9.604, 7.611, 19.822], [6.678, 0.112, 22.468], [4.049, 10.205, 19.747], [7.199, 0.681, 14.381], [9.51, 5.157, 12.74], [2.868, 0.112, 23.99], [9.189, 3.929, 17.302], [0.013, 1.867, 21.977], [2.542, 8.863, 22.175], [7.549, 10.392, 20.181], [9.265, 5.362, 23.564], [6.677, 3.613, 22.467], [5.262, 1.868, 21.984], [0.842, 2.17, 19.109], [2.554, 8.953, 17.816], [2.867, 7.112, 23.989], [9.67, 9.615, 19.846], [2.54, 5.363, 22.177], [7.691, 9.097, 12.418], [9.078, 9.494, 15.479], [8.423, 6.962, 15.111], [6.083, 8.486, 14.681], [1.333, 3.636, 20.423], [8.034, 3.203, 13.813], [10.099, 4.496, 15.304], [5.788, 1.409, 19.224], [7.623, 9.39, 14.277], [1.706, 6.391, 14.734], [7.646, 4.501, 16.018], [2.152, 7.541, 16.475], [2.867, 1.898, 19.258], [4.615, 7.668, 19.418], [0.362, 7.237, 16.889], [8.302, 5.152, 14.345], [1.292, 4.676, 14.393], [3.892, 2.526, 15.346], [0.048, 0.363, 16.322], [9.0, 3.823, 19.531], [5.967, 1.997, 12.576], [6.08, 3.553, 16.909], [4.635, 4.196, 12.578], [1.463, 0.9, 17.495], [2.41, 0.03, 14.167], [5.265, 10.044, 17.388]]}, "structure_after_r2SCAN": {"cell_angstrom": [10.5, 10.5, 29.0], "elements": "O O Si Si O O O O O Si O O O Si Si Si O O Si O Si O O Si O Si O Si O O O O O O O Si Si O Si O Si Si Si O O O Si Si O Si O O O O Si O O Si O O O O O O Si O O O O O Si O Hf O O O O Hf Hf Hf O O O O O Hf O Hf O Hf O O O O Hf Hf O O Hf O O O Hf Hf Hf O O O O Hf O O Hf O O Hf Hf O O O O O O O O Hf O Hf O O O O Hf O O O Hf Hf O Hf O O Hf O O O O O O O O O Ta O O Ta O O O Ta Ta Ga Ta O O Ga O O Ta O", "tags": "01011100010100111110101100111011011000000010000101000001101110110101001122121222111121212111222212121112122211222112112212211112111212212221121211111111111111111111111111", "positions_angstrom": [[4.548, 9.423, 6.049], [9.839, 3.489, 9.117], [1.286, 8.733, 8.658], [0.675, 2.621, 9.464], [3.523, 1.774, 13.387], [3.901, 2.165, 10.786], [8.358, 1.677, 8.22], [8.595, 7.397, 7.513], [8.01, 4.345, 7.325], [4.691, 5.46, 9.764], [7.079, 8.586, 5.56], [0.652, 1.659, 10.74], [4.397, 6.359, 8.436], [4.321, 5.8, 6.94], [4.6, 7.792, 14.243], [4.489, 2.442, 12.273], [8.775, 8.623, 9.819], [0.933, 5.95, 11.022], [9.915, 6.116, 11.471], [0.946, 1.65, 8.202], [9.342, 7.317, 8.975], [2.76, 8.645, 7.971], [5.947, 1.42, 9.442], [6.808, 2.089, 13.8], [8.089, 6.135, 5.334], [7.242, 4.876, 5.98], [3.963, 7.276, 15.597], [4.654, 2.412, 9.375], [3.772, 9.036, 13.641], [6.336, 0.711, 5.078], [4.654, 6.628, 13.13], [3.367, 5.51, 10.666], [6.229, 2.314, 7.117], [3.474, 0.547, 15.583], [5.875, 4.784, 17.806], [0.662, 1.818, 6.591], [0.393, 9.435, 5.984], [3.767, 2.085, 8.052], [6.037, 2.273, 5.519], [2.039, 2.406, 6.015], [8.977, 3.139, 7.789], [6.831, 1.205, 8.118], [0.816, 0.114, 11.154], [0.237, 0.528, 5.685], [6.647, 10.227, 7.497], [4.456, 2.57, 5.379], [3.451, 2.866, 6.634], [8.994, 8.879, 11.407], [1.895, 8.942, 5.542], [1.995, 4.768, 10.987], [9.952, 2.892, 6.506], [6.951, 3.549, 5.008], [3.434, 4.455, 6.916], [9.718, 8.455, 5.39], [8.378, 7.651, 5.926], [5.101, 3.967, 9.286], [1.794, 3.741, 9.751], [3.227, 8.516, 6.397], [9.816, 10.228, 11.624], [1.872, 4.046, 12.433], [1.815, -0.105, 12.364], [3.613, 6.975, 6.07], [6.932, 5.444, 13.16], [5.811, 5.931, 10.838], [6.135, 9.835, 5.999], [9.048, 6.097, 10.053], [0.512, 7.299, 8.835], [9.769, 7.621, 12.054], [0.296, 9.447, 7.597], [5.799, 5.492, 6.374], [5.518, 5.491, 12.394], [1.331, 9.612, 9.99], [1.465, -0.242, 22.359], [5.3, 8.512, 21.879], [2.776, 5.676, 17.519], [0.097, -0.238, 23.831], [7.037, 6.356, 20.228], [9.302, 1.507, 23.459], [1.464, 6.758, 22.357], [9.302, 8.506, 23.461], [9.938, 1.579, 17.005], [6.419, 3.293, 20.301], [10.002, 9.174, 17.805], [9.508, 0.795, 19.49], [5.345, 6.761, 23.838], [5.376, 5.426, 19.491], [8.157, -0.243, 23.887], [1.984, 4.834, 19.147], [2.577, 1.508, 22.075], [8.817, 5.462, 19.947], [1.57, 9.035, 15.363], [2.464, 3.557, 15.17], [0.098, 6.76, 23.832], [8.157, 3.258, 23.886], [4.05, 8.506, 23.462], [6.714, 6.758, 22.364], [5.749, 2.748, 14.88], [0.05, 5.014, 21.874], [9.003, 7.38, 16.967], [7.825, 1.508, 22.075], [1.834, 6.598, 20.174], [1.21, 9.818, 20.128], [4.396, 2.228, 20.137], [1.465, 3.258, 22.358], [2.794, 8.423, 19.681], [8.156, 6.757, 23.888], [5.346, -0.24, 23.836], [7.826, 5.009, 22.074], [7.541, 2.321, 17.522], [3.869, 0.509, 17.648], [7.828, 8.507, 22.075], [5.346, 3.26, 23.838], [4.049, 5.007, 23.464], [7.459, 8.086, 17.997], [8.858, 5.51, 17.924], [4.05, 1.506, 23.464], [5.954, 8.919, 18.958], [0.736, 3.665, 17.928], [0.05, 8.512, 21.875], [5.299, 5.012, 21.88], [3.799, 4.153, 19.715], [0.097, 3.259, 23.83], [2.904, 3.259, 23.886], [4.434, 2.428, 16.976], [0.778, 0.802, 14.726], [7.62, 1.741, 19.42], [9.621, 7.22, 19.744], [6.714, -0.243, 22.364], [4.088, 9.902, 19.629], [7.202, 0.59, 14.389], [9.724, 5.128, 12.754], [2.905, -0.243, 23.886], [9.221, 3.602, 17.176], [0.05, 1.513, 21.873], [2.578, 8.508, 22.071], [7.239, 10.15, 20.123], [9.301, 5.008, 23.46], [6.713, 3.258, 22.364], [5.298, 1.513, 21.88], [0.75, 1.83, 18.923], [2.548, 8.466, 17.768], [2.904, 6.758, 23.885], [9.756, 9.249, 19.792], [2.577, 5.008, 22.073], [7.72, 9.058, 12.415], [9.095, 9.268, 15.435], [8.497, 6.662, 15.108], [6.116, 8.325, 14.629], [1.306, 3.274, 20.308], [8.077, 3.015, 13.612], [10.11, 4.183, 15.211], [5.566, 1.349, 18.934], [7.624, 9.307, 14.272], [1.713, 6.174, 14.612], [7.675, 4.223, 15.906], [2.222, 7.11, 16.446], [2.831, 1.656, 19.135], [4.628, 7.296, 19.355], [0.415, 6.851, 16.838], [8.368, 4.921, 14.275], [1.25, 4.484, 14.208], [3.874, 2.368, 15.18], [0.201, -0.024, 16.325], [8.995, 3.404, 19.372], [5.974, 1.784, 12.442], [6.114, 3.3, 16.757], [4.759, 4.051, 12.486], [1.618, 0.444, 17.486], [2.416, -0.21, 14.164], [5.335, 9.732, 17.325]]}, "run_times": ["melt and quench of 2 cells with the learned potential PET-MAD, 64 runs (170 atoms): 2,412 to 5,219 s each on 4 vCPUs (AMD EPYC, Intel Xeon).", "r²SCAN relaxation, 128 runs (170 atoms): 120 to 754 s each on 16 vCPUs (AMD EPYC, Intel Xeon).", "HSE06 single point, 4 runs (170 atoms): 473 to 785 s each on 16 vCPUs (AMD EPYC, Intel Xeon)."]}